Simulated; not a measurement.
{"formula": "SrTiO3", "space_group": "Pm-3m", "property": "the optical frequencies, with the atoms that move in each", "method": {"name": "lattice dynamics at Γ, starting from the crystal as relaxed in r²SCAN+D4", "program": "our DFT code", "run_in": "r²SCAN+D4", "as_run": ["Our DFT code calculated the vibrations at Γ from displacements in r²SCAN+D4, for the relaxed crystal."], "in_general": "The harmonic frequencies at the zone centre of the primitive cell are calculated in the ground state's own method and magnetic order, for a metal or an insulator. They leave out the longitudinal shift, anharmonicity and the rest of the zone, so they can't show that a crystal is stable. Against 15 or more crystals' measurements, r²SCAN's and HSE06's highest frequency was typically 2 or 3% off, more if soft. Our DFT code gives the force constants, or VASP the forces on displaced atoms, from which our own scripts take them. The scripts impose the crystal's symmetry and the acoustic sum rule, and find the modes.", "caveats": ["An imaginary frequency means that in r²SCAN+D4 the crystal would distort along that vibration."]}, "notes": ["Our DFT code calculated the vibrations at Γ from displacements in r²SCAN+D4, for the relaxed crystal."], "caution": "Some of these results are doubtful; see the notes after them.", "values": {"lowest_optical_vibration_at_Γ_in_cm⁻¹": -71, "highest_vibration_at_Γ_without_the_longitudinal_shift_in_cm⁻¹": 541}, "structure": {"cell": {"a": 3.899}, "sites": [["Sr", "1a", 0, 0, 0], ["Ti", "1b", 0.5, 0.5, 0.5], ["O", "3c", 0, 0.5, 0.5]], "relaxed_in": "r²SCAN+D4", "starting_structure": "a measured one from the Crystallography Open Database"}, "notes_on_the_results": {"notes": ["Optical vibrations at Γ in cm⁻¹, each with the element that has the largest share of its kinetic energy: 71i (×3, 68% O), 164 (×3, 47% Ti), 249 (×3, 100% O), 541 (×3, 100% O). In a polar crystal these are the transverse frequencies.", "An imaginary frequency means that in r²SCAN+D4 the crystal would distort along that vibration. Moving the atoms along the vibration at 71i cm⁻¹ would lower the space group to P4mm, R3m or Amm2, or further, depending on how its components are combined.", "With an imaginary vibration, no element's frequency in step with its copies is given, nor the root mean square of all."]}, "run_times": {"this_calculation": ["Our DFT code, r²SCAN+D4 finite-difference Γ-point phonons with their ground state (5 atoms, 256 k-points): 19 s on 4 vCPUs (Intel Xeon)."]}}